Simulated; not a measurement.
{"formula": "Mg2P2O7", "space_group": "P2_1/c", "property": "surface energy and band edges", "of": {"face": "(1 1 0)", "termination": "O, with 3 O at 0.23 Å beneath it as cut"}, "method": {"name": "r²SCAN on a slab, with HSE06 for the band edges that are marked so", "program": "dft", "known_error": "In our tests on ten faces, ionisation energies were on average 0.4 eV off in HSE06 and 0.8 in r²SCAN, and up to 1.1 and 1.7 too low (MgO), and seven faces' affinities 0.3 and 0.4 eV off on average, and up to 0.9 and 1.2; the surface energy is untested."}, "notes": ["The band edges are the crystal's own, and leave out the face's states in the gap.", "The cut breaks 14.8 Mg–O (2.04 to 2.14 Å) bonds per nm², for the two new faces together.", "The slab is bare and stoichiometric. A learned potential (PET-OMat) chose its cut and starting positions, from which r²SCAN relaxed it, with its middle held. A reconstruction may have been missed.", "The remaining notes are on the crystal's structure and ground state.", "The gap in r²SCAN is typically 20 to 30% too narrow, by our tests."], "caution": "Some of these results are doubtful; see the notes after them.", "structure": {"cell": {"a": 6.954, "b": 8.29, "c": 9.07, "beta": 113.76}, "sites": [["Mg", "4e", 0.1967, 0.06, 0.3235], ["Mg", "4e", 0.2677, 0.0703, 0.8904], ["P", "4e", 0.0304, 0.7258, 0.9665], ["P", "4e", 0.4422, 0.732, 0.2589], ["O", "4e", 0.019, 0.0902, 0.6563], ["O", "4e", 0.0526, 0.6114, 0.3959], ["O", "4e", 0.124, 0.236, 0.4529], ["O", "4e", 0.2501, 0.6702, 0.0992], ["O", "4e", 0.3782, 0.2412, 0.2965], ["O", "4e", 0.3848, 0.6103, 0.811], ["O", "4e", 0.4774, 0.5974, 0.3816]], "relaxed_in": "r²SCAN", "starting_structure": "a calculated one from the Materials Project", "slab": {"atoms": 176, "thickness_A": 20.2, "surface_cell": {"a": 9.07, "b": 10.82, "gamma": 105.0}}}, "values": {"surface_energy_J_per_m2": 0.67, "ionisation_energy_eV": 7.48, "electron_affinity_eV": 1.36, "ionisation_energy_hse06_eV": 8.35, "electron_affinity_hse06_eV": 1.07, "gap_at_face_eV": 5.7, "empty_surface_states_below_conduction_bottom_eV": 0.42, "tensile_surface_stress_averaged_over_directions_N_per_m": 2.3, "outer_atoms_move_out_from_slab_middle_A": {"O": -0.48}}, "ground_state": {"method": "r²SCAN", "program": "dft", "energy_above_hull_meV_per_atom": 0, "magnetic_order": "none"}, "notes_on_the_results": {"notes": ["Relaxing moves O atoms by up to 1.1 Å, so the values are of a face that has rearranged, and may no longer end as it was cut.", "The gap is wider than any in our tests, so the band edges may be off by more than in those."]}, "run_times": {"this_property": ["The learned potential PET-OMat, first guess at the structure, which DFT may not use (44 atoms): 11 s on 4 vCPUs (AMD EPYC).", "The learned potential PET-OMat, screening and relaxations of candidate slabs, 4 runs: from 3.6 min (at most 128 atoms, 1 face) to 29 min (at most 200 atoms, 10 faces) on 16 vCPUs (AMD EPYC), summing to 44 min.", "r²SCAN relaxation in a fixed cell, 5 runs (cell with vacuum): from 21 s (88 atoms, 6 k-points, 5 steps) to 72 s (176 atoms, 4 k-points, 7 steps) on 16 vCPUs (AMD EPYC), summing to 3.5 min.", "r²SCAN single point, 10 runs: from 6 s (44 atoms, 3×3×3 k-mesh) to 69 s (132 atoms, 9 k-points, cell with vacuum) on 16 vCPUs, summing to 3.6 min.", "r²SCAN single point with band energies, 2 runs (cell with vacuum): 1.9 min (176 atoms, 6 k-points, bands at 14 k-points) and 2.0 min (132 atoms, 9 k-points, bands at 20 k-points) on 16 vCPUs.", "r²SCAN single point with band energies, 2 runs (44 atoms, bands at 1 k-point): 25 s (12 k-points) and 32 s (20 k-points) on 4 vCPUs (Intel Xeon).", "HSE06 single point with band energies (44 atoms, 12 k-points, bands at 1 k-point): 19 s on 16 vCPUs (AMD EPYC).", "HSE06 single point, 2 runs (4 k-points, cell with vacuum): 48 s (88 atoms) and 3.0 min (132 atoms) on 16 vCPUs (AMD EPYC).", "Together these used 16 vCPU-hours.", "These runs were for 3 cuts of its faces together."]}}